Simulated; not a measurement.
{"formula": "AgCuF3", "space_group": "P2_1/c", "property": "relaxed structure and formation energy", "method": {"name": "r²SCAN", "program": "dft", "known_error": "On oxides and halides in our tests, it missed measured formation enthalpies by 0.07 eV per atom and volumes by 1% on average. Its competing phases and elements may have used any of our builds. Put on one zero, their energies agreed within 0.13 meV per atom in nine of ten, but about one magnetic run in fifty ended in another state."}, "notes": ["The hull is built from a list of measured and predicted phases of these elements, in the same method. Most of those were relaxed by a learned potential and then loosely by DFT, which in a few left the potential's cell as it was.", "In our tests the cohesive energies of 22 transition metals missed by 0.4 eV per atom on average, and a compound carries its elements' errors in proportion.", "A label such as F1 counts that element's sites, in the structure's order.", "The formation energy is relative to fcc Ag, fcc Cu and F₂ molecules.", "r²SCAN can choose the wrong magnetic order, or give one to a crystal that really has none."], "caution": "Some of these results are doubtful; see the notes after them.", "structure": {"cell": {"a": 7.039, "b": 5.565, "c": 7.062, "beta": 113.72}, "sites": [["Ag", "4e", 0.094, 0.2158, 0.103], ["Cu", "4e", 0.4105, 0.7464, 0.8859], ["F", "4e", 0.1386, 0.642, 0.2381], ["F", "4e", 0.3195, 0.123, 0.4612], ["F", "4e", 0.4125, 0.5986, 0.6356]], "relaxed_in": "r²SCAN", "before_relaxation": {"source": "a calculated one from the Alexandria database", "space_group": "P2_1/c", "cell": {"a": 7.192, "b": 5.744, "c": 7.12, "beta": 113.48}, "sites": [["Ag", "4e", 0.0949, 0.2189, 0.1038], ["Cu", "4e", 0.4104, 0.7471, 0.887], ["F", "4e", 0.1376, 0.6476, 0.2395], ["F", "4e", 0.3197, 0.1288, 0.4606], ["F", "4e", 0.4131, 0.6011, 0.637]]}}, "values": {"formation_energy_eV_per_atom": -1.574, "energy_above_hull_meV_per_atom": 1, "cohesive_energy_eV_per_atom": 3.45, "band_gap_eV": 1.34, "gap_is_direct": false, "least_direct_gap_eV": 1.41, "density_g_per_cm3": 5.99, "volume_Å3_per_atom": 12.66, "magnetic_order": "antiferromagnetic", "kind_of_order_is_decided_in_this_method": true, "net_moment_μB_per_formula_unit": 0.0, "dimensions_of_bonding": 3, "is_polar": false, "nearest_neighbours_Å": {"Cu–F": 1.88, "Ag–F": 2.36}, "neighbours": {"Ag": "6 F at 2.36 to 2.78 Å and 1 Ag at 2.84 Å [4 more F at 3.31 to 3.37 Å]", "Cu": "6 F (4 at 1.88 to 1.96 and 2 at 2.28 to 2.36 Å) [CuF₆ octahedron, uneven bonds, angles 81 to 98°]", "F1": "1 Cu at 1.88 Å and 3 Ag (1 at 2.36, 1 at 2.44 and 1 at 2.53 Å)", "F2": "2 Cu at 1.90 and 2.28 Å and 2 Ag at 2.37 and 2.44 Å", "F3": "3 Cu (1 at 1.95, 1 at 1.96 and 1 at 2.36 Å, the nearest two 129° apart) and 1 Ag at 2.78 Å"}, "shortest_distances_of_other_pairs_Å": {"Cu–Cu": 3.17, "Ag–Cu": 3.46}, "lowest_mixture_of_other_formulas": [{"formula": "Ag2CuF4", "space_group": "P2_1/c", "share_of_atoms": 0.7, "formation_energy_eV_per_atom": -1.465, "structure_is_from": "our own calculations"}, {"formula": "CuF2", "space_group": "P2_1/c", "share_of_atoms": 0.3, "formation_energy_eV_per_atom": -1.833, "structure_is_from": "the Materials Project"}], "energy_above_that_mixture_meV_per_atom": 1}, "notes_on_the_results": {"notes": ["DFT reaches this structure both by itself and after a learned potential has taken the relaxation's first steps. No distortion of lower symmetry was looked for, except any that an order of spins or orbitals brings, so the crystal may be unstable against one.", "Through its 6 F, Ag shares edges with 3 Ag and 2 Cu, and corners with 2 Ag (Ag–F–Ag 110°) and 6 Cu. Through its 6 F, Cu shares edges with 2 Ag and 2 Cu, and corners with 6 Ag and 4 Cu (Cu–F–Cu 127 to 129°).", "Another structure of this formula, one from the Materials Project in space group P-1, lies 4 meV per atom below the crystal, which counts as a tie, and its volume is about 2% smaller.", "The band gap is indirect, from Γ to a point near k = (0.28, 0, −0.61). The least direct gap lies at a point near k = (0.2, 0.01, 0.33). Here k is in the reciprocal axes of the conventional cell.", "Without a U, the gap in r²SCAN of a compound with moments on an open d shell can be several times too narrow."]}, "run_times": {"relaxation_and_ground_state": ["The learned potential PET-MAD, first guess at the structure, which DFT may not use (20 atoms): 14 s on 4 vCPUs (AMD EPYC).", "r²SCAN single point, 3 runs (20 atoms): from 9 s (60 k-points, light settings) to 14 s (36 k-points, spin-polarised) on 4 vCPUs (AMD EPYC), summing to 36 s.", "r²SCAN single point, 20 runs (spin-polarised): from 7 s (20 atoms, 60 k-points, light settings) to 33 s (20 atoms, 160 k-points) on 16 vCPUs, summing to 5.6 min.", "r²SCAN relaxation, 2 runs (20 atoms, spin-polarised): 20 s (36 k-points, 6 steps) and 47 s (72 k-points, 7 steps) on 16 vCPUs (Intel Xeon).", "r²SCAN single point with band energies, 3 runs (20 atoms, 160 k-points, spin-polarised): from 32 s (bands at 17 k-points) to 2.1 min (bands at 95 k-points) on 16 vCPUs, summing to 3.3 min.", "Together these used 2.7 vCPU-hours."]}}